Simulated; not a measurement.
{"series": "the step X–Y + H₂O → X–OH + H–Y (X and Y are the bond's own atoms), at the bonds of one interface in a stack of monoclinic HfO₂(001) on amorphous SiO₂, at interface 1, monoclinic HfO₂(001) under amorphous SiO₂", "what_changes": "the bond", "about": "These values are gathered from the members' own records, and the series may have further members that aren't given here. A pair of members is compared in the methods that have both. The methods disagree on it if two put it in opposite orders, each by more than any stated margin, and it's otherwise too close to tell if one is within that margin. Signs are counted likewise. A percentage is null where the mean size is within the margin. Agreement between methods doesn't show that they're right.", "quantities": [{"quantity": "the barrier from the start, in eV", "methods_and_checks": ["Plane-wave PAW DFT, with waves that fade out about a cutoff of 510 eV and end at 561, the one k-point (¼, ¼, ¼) and 0.01 eV of Gaussian smearing. A learned potential proposed each route, and r²SCAN and HSE06 each relaxed its ends and its elastic band, unless a member's note says otherwise. The other hybrids are single points on HSE06's path, and the other functionals on r²SCAN's. Each member has its own lowest route, so the partner atoms can differ, as well as what the series changes. A route has a start and an end. Each is this route's own local minimum, with the reactants or the products side by side, and their lowest form can lie well under it. Against 10 measured activation energies of H₂'s reaction with dangling bonds and of the H's loss, with zero-point terms, HSE06 was 0.35 eV off on average (16% of their size). That missed our marks, but beat predicting no change between like cases. The others' mean misses were: HISS 0.36 eV (17%), r²SCAN 0.39 eV (18%). At the Si and Ge of a channel, its barriers counted from H₂ in the gas were on average 0.33 eV too low (21%), and its energies to free an H atom 0.48 eV too high (18%). Some of the measured barriers count from H₂ dissolved in the oxide, which could move that first error by 0.1 eV (6%) either way. Those are all in Si, SiGe, SiC or SiO₂, and no other material's, passivant's or step's energy was checked."], "members": [{"member": "one of the stack's own Hf–O bonds, at Hf47–O265, 0.3 Å into the monoclinic HfO₂ from interface 1, monoclinic HfO₂(001) under amorphous SiO₂", "note": "The two paths differ in whether Hf47–O117 changes, so some of the functionals' spread may come from that.", "HSE06": 1.5, "HISS": 1.62, "r²SCAN": 1.48, "r²SCAN+rVV10": 1.49, "RPBE": 1.32}, {"member": "one of the stack's own Si–O bonds, at Si171–O248, 0.6 Å into the amorphous SiO₂ from interface 1, monoclinic HfO₂(001) under amorphous SiO₂", "note": "In HSE06 and r²SCAN the step between the relaxed ends differs from its name, as Si171–O253 also breaks and O133–Si171 also forms.", "HSE06": 1.59, "HISS": 1.71, "r²SCAN": 1.44, "r²SCAN+rVV10": 1.4, "RPBE": 1.63}], "agreement": {"margin": 0.05, "all methods": {"on_each_member's_sign": {"agree": 2, "disagree": 0}, "on_each_pair's_order": {"agree": 0, "disagree": 1}}, "HISS against HSE06": {"on_each_member's_sign": {"agree": 2, "disagree": 0}, "on_each_pair's_order": {"agree": 1, "disagree": 0}, "mean_difference": 0.12, "mean_absolute_difference_as_percent_of_the_mean_size": 7.8, "mean_absolute_difference_in_changes_between_members_as_percent_of_their_mean_size": 0.0}, "r²SCAN against HSE06": {"on_each_member's_sign": {"agree": 2, "disagree": 0}, "on_each_pair's_order": {"agree": 0, "disagree": 0, "too_close_to_tell": 1}, "mean_difference": -0.085, "mean_absolute_difference_as_percent_of_the_mean_size": 5.5, "mean_absolute_difference_in_changes_between_members_as_percent_of_their_mean_size": 144.4}, "r²SCAN+rVV10 against HSE06": {"on_each_member's_sign": {"agree": 2, "disagree": 0}, "on_each_pair's_order": {"agree": 0, "disagree": 1}, "mean_difference": -0.1, "mean_absolute_difference_as_percent_of_the_mean_size": 6.5, "mean_absolute_difference_in_changes_between_members_as_percent_of_their_mean_size": 200.0}, "RPBE against HSE06": {"on_each_member's_sign": {"agree": 2, "disagree": 0}, "on_each_pair's_order": {"agree": 1, "disagree": 0}, "mean_difference": -0.07, "mean_absolute_difference_as_percent_of_the_mean_size": 7.1, "mean_absolute_difference_in_changes_between_members_as_percent_of_their_mean_size": 244.4}}}, {"quantity": "the reverse barrier, in eV", "methods_and_checks": ["Plane-wave PAW DFT, with waves that fade out about a cutoff of 510 eV and end at 561, the one k-point (¼, ¼, ¼) and 0.01 eV of Gaussian smearing. A learned potential proposed each route, and r²SCAN and HSE06 each relaxed its ends and its elastic band, unless a member's note says otherwise. The other hybrids are single points on HSE06's path, and the other functionals on r²SCAN's. Each member has its own lowest route, so the partner atoms can differ, as well as what the series changes. A route has a start and an end. Each is this route's own local minimum, with the reactants or the products side by side, and their lowest form can lie well under it. Against 10 measured activation energies of H₂'s reaction with dangling bonds and of the H's loss, with zero-point terms, HSE06 was 0.35 eV off on average (16% of their size). That missed our marks, but beat predicting no change between like cases. The others' mean misses were: HISS 0.36 eV (17%), r²SCAN 0.39 eV (18%). At the Si and Ge of a channel, its barriers counted from H₂ in the gas were on average 0.33 eV too low (21%), and its energies to free an H atom 0.48 eV too high (18%). Some of the measured barriers count from H₂ dissolved in the oxide, which could move that first error by 0.1 eV (6%) either way. Those are all in Si, SiGe, SiC or SiO₂, and no other material's, passivant's or step's energy was checked."], "members": [{"member": "one of the stack's own Hf–O bonds, at Hf47–O265, 0.3 Å into the monoclinic HfO₂ from interface 1, monoclinic HfO₂(001) under amorphous SiO₂", "note": "The two paths differ in whether Hf47–O117 changes, so some of the functionals' spread may come from that.", "HSE06": 0.93, "HISS": 1.04, "r²SCAN": 0.88, "r²SCAN+rVV10": 0.87, "RPBE": 0.75}, {"member": "one of the stack's own Si–O bonds, at Si171–O248, 0.6 Å into the amorphous SiO₂ from interface 1, monoclinic HfO₂(001) under amorphous SiO₂", "note": "In HSE06 and r²SCAN the step between the relaxed ends differs from its name, as Si171–O253 also breaks and O133–Si171 also forms.", "HSE06": 1.5, "HISS": 1.59, "r²SCAN": 1.42, "r²SCAN+rVV10": 1.38, "RPBE": 1.59}], "agreement": {"margin": 0.05, "all methods": {"on_each_member's_sign": {"agree": 2, "disagree": 0}, "on_each_pair's_order": {"agree": 1, "disagree": 0}}, "HISS against HSE06": {"on_each_member's_sign": {"agree": 2, "disagree": 0}, "on_each_pair's_order": {"agree": 1, "disagree": 0}, "mean_difference": 0.1, "mean_absolute_difference_as_percent_of_the_mean_size": 8.2, "mean_absolute_difference_in_changes_between_members_as_percent_of_their_mean_size": 3.5}, "r²SCAN against HSE06": {"on_each_member's_sign": {"agree": 2, "disagree": 0}, "on_each_pair's_order": {"agree": 1, "disagree": 0}, "mean_difference": -0.065, "mean_absolute_difference_as_percent_of_the_mean_size": 5.3, "mean_absolute_difference_in_changes_between_members_as_percent_of_their_mean_size": 5.3}, "r²SCAN+rVV10 against HSE06": {"on_each_member's_sign": {"agree": 2, "disagree": 0}, "on_each_pair's_order": {"agree": 1, "disagree": 0}, "mean_difference": -0.09, "mean_absolute_difference_as_percent_of_the_mean_size": 7.4, "mean_absolute_difference_in_changes_between_members_as_percent_of_their_mean_size": 10.5}, "RPBE against HSE06": {"on_each_member's_sign": {"agree": 2, "disagree": 0}, "on_each_pair's_order": {"agree": 1, "disagree": 0}, "mean_difference": -0.045, "mean_absolute_difference_as_percent_of_the_mean_size": 11.1, "mean_absolute_difference_in_changes_between_members_as_percent_of_their_mean_size": 47.4}}}, {"quantity": "the reaction energy, in eV", "methods_and_checks": ["Plane-wave PAW DFT, with waves that fade out about a cutoff of 510 eV and end at 561, the one k-point (¼, ¼, ¼) and 0.01 eV of Gaussian smearing. A learned potential proposed each route, and r²SCAN and HSE06 each relaxed its ends and its elastic band, unless a member's note says otherwise. The other hybrids are single points on HSE06's path, and the other functionals on r²SCAN's. Each member has its own lowest route, so the partner atoms can differ, as well as what the series changes. A route has a start and an end. Each is this route's own local minimum, with the reactants or the products side by side, and their lowest form can lie well under it. Against 10 measured activation energies of H₂'s reaction with dangling bonds and of the H's loss, with zero-point terms, HSE06 was 0.35 eV off on average (16% of their size). That missed our marks, but beat predicting no change between like cases. The others' mean misses were: HISS 0.36 eV (17%), r²SCAN 0.39 eV (18%). At the Si and Ge of a channel, its barriers counted from H₂ in the gas were on average 0.33 eV too low (21%), and its energies to free an H atom 0.48 eV too high (18%). Some of the measured barriers count from H₂ dissolved in the oxide, which could move that first error by 0.1 eV (6%) either way. Those are all in Si, SiGe, SiC or SiO₂, and no other material's, passivant's or step's energy was checked."], "members": [{"member": "one of the stack's own Hf–O bonds, at Hf47–O265, 0.3 Å into the monoclinic HfO₂ from interface 1, monoclinic HfO₂(001) under amorphous SiO₂", "note": "The two paths differ in whether Hf47–O117 changes, so some of the functionals' spread may come from that.", "HSE06": 0.57, "HISS": 0.58, "r²SCAN": 0.59, "r²SCAN+rVV10": 0.62, "RPBE": 0.57}, {"member": "one of the stack's own Si–O bonds, at Si171–O248, 0.6 Å into the amorphous SiO₂ from interface 1, monoclinic HfO₂(001) under amorphous SiO₂", "note": "In HSE06 and r²SCAN the step between the relaxed ends differs from its name, as Si171–O253 also breaks and O133–Si171 also forms.", "HSE06": 0.09, "HISS": 0.11, "r²SCAN": 0.02, "r²SCAN+rVV10": 0.03, "RPBE": 0.04}], "agreement": {"margin": 0.05, "all methods": {"on_each_member's_sign": {"agree": 1, "disagree": 0, "too_close_to_tell": 1}, "on_each_pair's_order": {"agree": 1, "disagree": 0}}, "HISS against HSE06": {"on_each_member's_sign": {"agree": 2, "disagree": 0}, "on_each_pair's_order": {"agree": 1, "disagree": 0}, "mean_difference": 0.015, "mean_absolute_difference_as_percent_of_the_mean_size": 4.5, "mean_absolute_difference_in_changes_between_members_as_percent_of_their_mean_size": 2.1}, "r²SCAN against HSE06": {"on_each_member's_sign": {"agree": 1, "disagree": 0, "too_close_to_tell": 1}, "on_each_pair's_order": {"agree": 1, "disagree": 0}, "mean_difference": -0.025, "mean_absolute_difference_as_percent_of_the_mean_size": 13.6, "mean_absolute_difference_in_changes_between_members_as_percent_of_their_mean_size": 18.8}, "r²SCAN+rVV10 against HSE06": {"on_each_member's_sign": {"agree": 1, "disagree": 0, "too_close_to_tell": 1}, "on_each_pair's_order": {"agree": 1, "disagree": 0}, "mean_difference": -0.005, "mean_absolute_difference_as_percent_of_the_mean_size": 16.7, "mean_absolute_difference_in_changes_between_members_as_percent_of_their_mean_size": 22.9}, "RPBE against HSE06": {"on_each_member's_sign": {"agree": 1, "disagree": 0, "too_close_to_tell": 1}, "on_each_pair's_order": {"agree": 1, "disagree": 0}, "mean_difference": -0.025, "mean_absolute_difference_as_percent_of_the_mean_size": 7.6, "mean_absolute_difference_in_changes_between_members_as_percent_of_their_mean_size": 10.4}}}, {"quantity": "the top's height over the separated reactants, with the site neutral, any molecule in the gas and any carrier at the band edge of monoclinic HfO₂, in eV", "methods_and_checks": ["Plane-wave PAW DFT, with waves that fade out about a cutoff of 510 eV and end at 561, the one k-point (¼, ¼, ¼) and 0.01 eV of Gaussian smearing. A learned potential proposed each route, and r²SCAN and HSE06 each relaxed its ends and its elastic band, unless a member's note says otherwise. The other hybrids are single points on HSE06's path, and the other functionals on r²SCAN's. Each member has its own lowest route, so the partner atoms can differ, as well as what the series changes. A route has a start and an end. Each is this route's own local minimum, with the reactants or the products side by side, and their lowest form can lie well under it. Against 10 measured activation energies of H₂'s reaction with dangling bonds and of the H's loss, with zero-point terms, HSE06 was 0.35 eV off on average (16% of their size). That missed our marks, but beat predicting no change between like cases. The others' mean misses were: HISS 0.36 eV (17%), r²SCAN 0.39 eV (18%). At the Si and Ge of a channel, its barriers counted from H₂ in the gas were on average 0.33 eV too low (21%), and its energies to free an H atom 0.48 eV too high (18%). Some of the measured barriers count from H₂ dissolved in the oxide, which could move that first error by 0.1 eV (6%) either way. Those are all in Si, SiGe, SiC or SiO₂, and no other material's, passivant's or step's energy was checked."], "members": [{"member": "one of the stack's own Hf–O bonds, at Hf47–O265, 0.3 Å into the monoclinic HfO₂ from interface 1, monoclinic HfO₂(001) under amorphous SiO₂", "note": "The two paths differ in whether Hf47–O117 changes, so some of the functionals' spread may come from that.", "HSE06": 0.86, "HISS": 0.86, "r²SCAN": 0.58, "r²SCAN+rVV10": 0.34, "RPBE": 1.23}, {"member": "one of the stack's own Si–O bonds, at Si171–O248, 0.6 Å into the amorphous SiO₂ from interface 1, monoclinic HfO₂(001) under amorphous SiO₂", "note": "In HSE06 and r²SCAN the step between the relaxed ends differs from its name, as Si171–O253 also breaks and O133–Si171 also forms.", "HSE06": 1.39, "HISS": 1.47, "r²SCAN": 1.06, "r²SCAN+rVV10": 0.82, "RPBE": 1.68}], "agreement": {"margin": 0.05, "all methods": {"on_each_member's_sign": {"agree": 2, "disagree": 0}, "on_each_pair's_order": {"agree": 1, "disagree": 0}}, "HISS against HSE06": {"on_each_member's_sign": {"agree": 2, "disagree": 0}, "on_each_pair's_order": {"agree": 1, "disagree": 0}, "mean_difference": 0.04, "mean_absolute_difference_as_percent_of_the_mean_size": 3.6, "mean_absolute_difference_in_changes_between_members_as_percent_of_their_mean_size": 15.1}, "r²SCAN against HSE06": {"on_each_member's_sign": {"agree": 2, "disagree": 0}, "on_each_pair's_order": {"agree": 1, "disagree": 0}, "mean_difference": -0.305, "mean_absolute_difference_as_percent_of_the_mean_size": 27.1, "mean_absolute_difference_in_changes_between_members_as_percent_of_their_mean_size": 9.4}, "r²SCAN+rVV10 against HSE06": {"on_each_member's_sign": {"agree": 2, "disagree": 0}, "on_each_pair's_order": {"agree": 1, "disagree": 0}, "mean_difference": -0.545, "mean_absolute_difference_as_percent_of_the_mean_size": 48.4, "mean_absolute_difference_in_changes_between_members_as_percent_of_their_mean_size": 9.4}, "RPBE against HSE06": {"on_each_member's_sign": {"agree": 2, "disagree": 0}, "on_each_pair's_order": {"agree": 1, "disagree": 0}, "mean_difference": 0.33, "mean_absolute_difference_as_percent_of_the_mean_size": 29.3, "mean_absolute_difference_in_changes_between_members_as_percent_of_their_mean_size": 15.1}}}]}